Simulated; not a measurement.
{"formula": "MgRh3B", "space_group": "P6_3/mmc", "property": "orbital make-up of the electronic states", "method": {"name": "r²SCAN, with Löwdin's projections of the states", "program": "our DFT code", "known_error": "In our tests on 61 crystals, our DFT code and VASP agreed within 0.05 eV on a centre and 1 point on a share nine times in ten, but another choice of orbitals often changes a share by 10 to 60% of itself, and typically moves a centre by 0.1 eV, or by 0.3 for an early metal's d and 0.7 for a metal's p."}, "notes": ["Our DFT code projects the states on free atoms' orbitals, made orthogonal by Löwdin's method, and our own script averages over energy, so counts and shares are approximate.", "A shell's centre is the mean energy of the middle 80% of its filled states, over all its element's atoms, and its marks are the means around their 10% and 90% points. Its count includes its share of the bonds, so a formally empty shell has one too.", "Energies are from the Fermi level, and states are counted down to −12 eV, or −17 for B 2p. A shell may have gaps between its marks, so its centre is a mean and needn't be a level. Weight in a distant band can pull a mark far out, and the centre too.", "Densities of states are of both spins, and are converged to about 5%, except beside narrow peaks and in dips. Those at the Fermi level are averaged over about 0.1 eV, so beside a steep edge they take in its tail.", "The rest of the states lies in shells that aren't named, such as most elements' outer s, or in no orbital, as between the atoms. Most metals' empty p shells aren't projected on, so their neighbours' counts and shares take in part of that weight."], "values": {"filled_shells": {"Rh 4d": {"electrons_per_atom": 8.4, "centre_eV": -2.65, "lower_mark_eV": -5.3, "upper_mark_eV": -0.7}, "B 2p": {"electrons_per_atom": 2.3, "centre_eV": -5.08, "lower_mark_eV": -7.4, "upper_mark_eV": -1.9}}, "states_at_the_fermi_level_per_eV_per_atom": 0.82, "mean_states_per_eV_per_atom_in_ranges_from_the_fermi_level": {"−1.5 to 0 eV": 1.05, "−0.3 to 0 eV": 0.78, "0 to 0.3 eV": 0.76, "0 to 1.5 eV": 0.36}, "shares_at_the_fermi_level_percent": {"Rh 4d": 86, "B 2p": 3, "the rest": 11}, "states_at_the_fermi_level_per_eV_per_atom_of_its_element": {"Rh 4d": 1.17, "B 2p": 0.13}}, "structure": {"cell": {"a": 5.627, "c": 4.826}, "sites": [["Mg", "2c", "1/3", "2/3", 0.25], ["Rh", "6h", 0.8276, 0.6552, 0.25], ["B", "2a", 0, 0, 0]], "relaxed_in": "r²SCAN", "starting_structure": "a calculated one from the Alexandria database"}, "ground_state": {"method": "r²SCAN", "program": "our DFT code", "energy_above_hull_meV_per_atom": 66, "magnetic_order": "none"}, "notes_on_the_results": {"notes": ["Within 1.5 eV of the Fermi level the density of states, per eV and atom and averaged over about 0.1 eV, is highest (2.00) at −1.20 eV. It stays above half of that from −1.48 to −1.02 eV. Within 1.5 eV of the Fermi level it is lowest (0.20) at +0.60 eV."]}, "run_times": {"this_property": ["Our DFT code, r²SCAN single point with density of states (10 atoms, 392 k-points, 14×14×14 k-mesh for the density of states): 8 s on 16 vCPUs (AMD EPYC)."]}}